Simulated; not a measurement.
{"title": "On bare bixbyite Sc₂O₃(111), one Sc atom takes 1 Me₂amd", "sort": "removal by an acid", "process": "A model of a step in thermal atomic layer etching. Materials and reagents are varied systematically, so this pair needn't be a known or workable etch.", "surface": "bare bixbyite Sc₂O₃(111). The reacting atom is one of the top Sc atoms, chosen for its low coordination. It starts with 5 O as neighbours.", "notation": "Each energy is that of its equation's right side less the left, so it's negative where energy is released. What isn't in square brackets is a gas. Me₂amd is N,N'-dimethylacetamidinate.", "series": [{"series": "On oxides, a metal atom takes 1 Me₂amd", "what_changes": "the surface", "here": "bare bixbyite Sc₂O₃(111)"}, {"series": "On the (111) face of a bixbyite oxide, a metal atom takes 1 Me₂amd", "what_changes": "the compound", "here": "Sc₂O₃"}, {"series": "On bare bixbyite Sc₂O₃(111), one Sc atom takes 1 of an anionic ligand", "what_changes": "the ligand", "here": "Me₂amd"}, {"series": "On bare bixbyite Sc₂O₃(111), one Sc atom takes one Me₂amd after another", "what_changes": "their number", "here": 1}], "method": {"slab": "The slab was cut from the crystal, at r²SCAN+rVV10's lattice, as a stoichiometric and nonpolar one whose ending the learned potential PET-MAD chose. Both its sides were relaxed in r²SCAN+rVV10 before its lowest atoms were held. For this record DFT relaxed all but the 34 held atoms of the slab's 120 (Sc₄₈O₇₂), in a periodic cell of 13.88 by 13.88 Å at 60° (1.67 nm²) that is 27.5 Å high.", "dft": "Plane-wave PAW DFT in our DFT code, with a cutoff of 570 eV (around which the plane waves fade out), the Γ point alone, Gaussian smearing of 0.02 eV and a dipole correction. Each gas is one molecule in a box, at the same cutoff. Structures were converged on r²SCAN+rVV10's own forces, to 0.03 eV/Å unless a doubt says otherwise, by our optimiser, in which a learned potential only chooses the next point. Each energy is then a single point with a search for lower electronic states, magnetic ones included. The values in HSE06-D3(BJ), rev-vdW-DF2, RPBE and ωB97M-V are such single points on r²SCAN+rVV10's structures, and not those methods' own minima or saddles. RPBE has no dispersion term, so can put a state that dispersion binds, as it does a large adsorbed molecule, far too high.", "search": "Each changed surface was searched with the potential PET-MAD-S 1.6, learned from r²SCAN without spin, with D3(BJ) added, in 432 relaxations from random starts, short hot dynamics, ligands placed anew, hops of anions and hops of protons. Only forms in which every ligand is whole and bonded to the reacting atom, and no other metal atom has moved by over 1.6 Å, were counted. Those counts include a deeper search, from new starts and with more moves of anions, for the surface with 1 Me₂amd on its Sc atom and 1 H on its O atoms. Molecules' shapes and spins were searched with the learned potential OrbMol-v2. DFT relaxed the lowest one or few of each, and its own lowest is given. A lower form may exist."}, "known_errors": ["This sort missed our check against whether acetylacetone etches oxide powders continuously, a little or not at all, which tests only an order. Over 9 cases, the energy of an atom's whole removal from one flat face in r²SCAN+rVV10 put 7 of 20 like pairs (35%) in the measured order, where the mark was 75% and chance gives 50%. So these energies alone don't tell which oxides an acid etches. No other acid was tested. Split afterwards, 4 of 6 pairs of one valence were right, but only 3 of the other 14. The likely reason is that these energies lack the entropy of the gas that is used up, and so favour a metal that takes more ligands.", "A search with twice the effort and another seed led DFT to a form of one of the changed surfaces over 0.1 eV lower in 11 of 46 repeated cases (by up to 1.33 eV). Those repeats were made without any deeper search. On halides, slabs with 1.5 to 2.1 times the atoms changed 12 cases' energies by 0.076 eV on average (2.1% of their mean size), and by at most 0.22. VASP, on the same structures and where it found the same total moments, changed 26 cases' energies by 0.035 eV on average (1.3% of their mean size), and by at most 0.18. A finer k-mesh changed 24 cases' energies by 0.007 eV on average (0.2% of their mean size), and by at most 0.08.", "With two or more ligands on the atom, one search alone can miss a far lower form. ", "Molecules and crystals passed our check of the changes between like cases, against measured or tabulated enthalpies, which include the vibrations that these energies lack. r²SCAN+rVV10's mean errors, with their shares of the enthalpies' mean size, were 0.17 eV (5%) for 19 sublimations of halides, 0.10 eV (9%) for 13 gaseous dimers and adducts, 0.31 eV (33%) for 9 gas reactions that each exchange two to four F for Cl (half of it from InF₃ alone) and 0.33 eV (35%) for 4 reactions that form gaseous acetylacetonates. In the first two groups its values mostly lie above the enthalpies. On r²SCAN+rVV10's structures the four shares were 4, 8, 50 and 52% in HSE06-D3(BJ); 11, 10, 39 and 46% in rev-vdW-DF2; 43, 42, 41 and 53% in RPBE; 4, 5, 35 and 24% in ωB97M-V.", "Energies are electronic ones, extrapolated to no smearing, with no zero-point, thermal or entropy terms and no spin–orbit coupling. They hold for this slab and coverage, and the slab's size wasn't varied for this case.", "These are differences between minima. No barrier was calculated, nor any decomposition of the ligands, and each gas is the one written molecule, though some would condense or form larger ones."], "values": [{"quantity": "energy to take up the last ligand from its acid", "definition": "[the starting surface] + H(Me₂amd) → [the surface with 1 Me₂amd on its Sc atom and 1 H on its O atoms]", "eV": {"r²SCAN+rVV10": -1.77, "HSE06-D3(BJ)": -1.88, "rev-vdW-DF2": -1.48, "RPBE": -0.26, "ωB97M-V": -1.89}, "agreement": "The 4 methods with dispersion agree on the sign, and span 0.41 eV, or 23% of r²SCAN+rVV10's value. RPBE, without dispersion, has the same sign as r²SCAN+rVV10."}], "notes": ["In the search for the surface with 1 Me₂amd on its Sc atom and 1 H on its O atoms, the learned potential met a form 0.27 eV below its own lowest, in which a ligand was no longer bonded to the reacting atom, and which DFT didn't calculate. That form was passed over, so the state may be metastable."], "states": {"about": "All of these are r²SCAN+rVV10's, unless a key names another method. An atom's number is its place in the cell, and a bonded neighbour is any atom within about 1.3 times the sum of the covalent radii. A slab's gap and edges are those of the whole thin slab at its k-points, surface states and underside included, so they aren't the material's own. The dipole is the whole cell's, and is positive where its positive end is on top. Numbers differ from state to state. Positions are those of the reacting atom, its ligands and their bonded neighbours, or of the atoms around a vacancy, with the vacuum along +z.", "each": [{"state": "the starting surface", "formula": "Sc₄₈O₇₂", "bonded_neighbours_Å": {"Sc23": "O100 2.03, O74 2.04, O104 2.08, O101 2.09, O83 2.23"}, "bonds_that_tie_it_to_the_surface_Å": {"Sc23": [2.03, 2.04, 2.08, 2.09, 2.23]}, "bader_charges_e": {"Sc23": 2.08}, "gap_eV": {"r²SCAN+rVV10": 4.13, "HSE06-D3(BJ)": 5.11}, "band_edges_from_the_vacuum_eV": {"r²SCAN+rVV10": {"highest_filled": -6.4, "lowest_empty": -2.27}, "HSE06-D3(BJ)": {"highest_filled": -7.08, "lowest_empty": -1.97}}, "dipole_e_Å": 0.0, "positions_Å": "Sc23 18.87 11.12 12.78; O74 19.23 11.01 10.78; O83 17.01 12.08 12.01; O100 17.41 9.79 13.26; O101 19.23 13.15 13.15; O104 20.63 10.08 13.15"}, {"state": "the surface with 1 Me₂amd on its Sc atom and 1 H on its O atoms", "formula": "Sc₄₈C₄H₁₀N₂O₇₂", "other_starts_relaxed_by_dft_lie_higher_by_eV": [0.0, 0.0, 0.06], "bonded_neighbours_Å": {"Sc23": "O101 2.03, O104 2.10, O74 2.12, O83 2.16, O100 2.24, N125 2.34", "H136": "O100 0.97"}, "bonds_that_tie_it_to_the_surface_Å": {"Sc23": [2.03, 2.1, 2.12, 2.16, 2.24]}, "ligands'_bonds_to_metal_atoms_Å": ["Me₂amd: N121–Sc22 2.36, N125–Sc23 2.34"], "rise_from_its_starting_place_Å": 0.08, "bader_charges_e": {"Sc23": 2.1, "N121": -1.29, "N125": -1.3, "sum over the ligands": -0.74}, "gap_eV": {"r²SCAN+rVV10": 3.42, "HSE06-D3(BJ)": 4.23}, "band_edges_from_the_vacuum_eV": {"r²SCAN+rVV10": {"highest_filled": -5.2, "lowest_empty": -1.78}, "HSE06-D3(BJ)": {"highest_filled": -5.72, "lowest_empty": -1.49}}, "dipole_e_Å": 0.45, "positions_Å": "Sc22 15.56 10.79 12.85; Sc23 18.90 11.24 12.86; O74 19.27 11.00 10.79; O83 17.08 11.96 11.95; O100 17.39 9.68 13.42; O101 19.25 13.23 13.01; O104 20.62 10.09 13.18; N121 16.09 12.33 14.55; C122 14.86 12.92 15.06; C123 17.15 12.32 15.39; C124 17.06 13.09 16.69; N125 18.24 11.65 15.07; C126 19.41 11.74 15.93; H127 14.61 12.62 16.09; H128 14.86 14.03 15.04; H129 14.00 12.57 14.47; H130 18.05 13.32 17.09; H131 16.52 14.03 16.55; H132 16.52 12.51 17.44; H133 19.20 11.44 16.96; H134 19.84 12.75 15.95; H135 20.17 11.06 15.54; H136 17.62 9.73 14.36"}, {"state": "H(Me₂amd)", "formula": "C₄H₁₀N₂", "other_starts_relaxed_by_dft_lie_higher_by_eV": [0.05], "bonded_neighbours_Å": {"H1": "N2 1.00"}, "bader_charges_e": {"H1": 0.39, "N6": -1.24}}]}, "run_times": ["r²SCAN+rVV10 relaxation in our DFT code, with the learned potential PET-MAD choosing the steps, 5 runs (120 to 136 atoms): 40 to 261 s each on 16 vCPUs (AMD EPYC, Intel Xeon).", "r²SCAN+rVV10 single point in our DFT code, with a search for lower electronic states, 5 runs (120 to 136 atoms): 96 to 386 s each on 16 vCPUs (AMD EPYC, Intel Xeon, Intel Xeon 6975P-C).", "search for low forms with the learned potential PET-MAD and D3(BJ), 4 runs (122 to 136 atoms): 2,009 to 4,020 s each on 16 vCPUs (AMD EPYC, Intel Xeon).", "search for low forms with the learned potential PET-MAD and D3(BJ) (120 atoms): 2,030 s on 32 vCPUs (Intel Xeon).", "rev-vdW-DF2 single point in our DFT code, with a search for lower electronic states, 2 runs (120 to 136 atoms): 44 to 124 s each on 16 vCPUs (AMD EPYC, Intel Xeon 6975P-C).", "RPBE single point in our DFT code, with a search for lower electronic states, 2 runs (120 to 136 atoms): 34 to 106 s each on 16 vCPUs (AMD EPYC, AMD EPYC 9755).", "HSE06-D3(BJ) single point in our DFT code, with a search for lower electronic states (120 atoms): 22 s on one H200.", "ωB97M-V single point in our DFT code, with a search for lower electronic states (120 atoms): 44 s on one H200.", "HSE06-D3(BJ) single point in our DFT code, with a search for lower electronic states (136 atoms): 33 s on one H100.", "ωB97M-V single point in our DFT code, with a search for lower electronic states (136 atoms): 57 s on one H100.", "search for a molecule's low forms with the learned potential OrbMol-v2 (16 atoms): 80 s on 8 vCPUs (AMD EPYC).", "r²SCAN+rVV10 relaxation of a molecule in our DFT code, with the learned potential OrbMol-v2 choosing the steps, 2 runs (16 atoms): 28 to 30 s each on 16 vCPUs (AMD EPYC).", "r²SCAN+rVV10 single point of a molecule in our DFT code, with a search for lower electronic states, 2 runs (16 atoms): 45 to 47 s each on 8 vCPUs (AMD EPYC).", "rev-vdW-DF2 single point of a molecule in our DFT code, with a search for lower electronic states (16 atoms): 47 s on 8 vCPUs (AMD EPYC).", "RPBE single point of a molecule in our DFT code, with a search for lower electronic states (16 atoms): 29 s on 8 vCPUs (AMD EPYC).", "HSE06-D3(BJ) single point of a molecule in our DFT code, with a search for lower electronic states (16 atoms): 27 s on 16 vCPUs (AMD EPYC).", "ωB97M-V single point of a molecule in our DFT code, with a search for lower electronic states (16 atoms): 129 s on 16 vCPUs (AMD EPYC)."]}